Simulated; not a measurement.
{"formula": "Ti3Rh4Sn", "space_group": "Pmma", "property": "relaxed structure and formation energy", "method": {"name": "r²SCAN", "program": "dft", "known_error": "On alloys and other crystals with few anions or none in our tests, it missed measured formation enthalpies by 0.05 eV per atom and volumes by 1.5% on average. Its competing phases and elements may have used any of our builds. Put on one zero, their energies agreed within 0.13 meV per atom in nine of ten, but about one magnetic run in fifty ended in another state."}, "notes": ["A learned potential took the relaxation's first steps, and DFT finished it. No distortion of lower symmetry was looked for, except any that an order of spins or orbitals brings, so the crystal may be unstable against one.", "The values with spin–orbit coupling rest on a further run, with no atom moved and the spins started along c. All the others leave it out.", "The hull is built from a list of measured and predicted phases of these elements, in the same method. Most of those were relaxed by a learned potential and then loosely by DFT, which in a few left the potential's cell as it was.", "In our tests the cohesive energies of 22 transition metals missed by 0.4 eV per atom on average, and a compound carries its elements' errors in proportion.", "The states at the Fermi level are averaged over about 0.1 eV.", "A label such as Ti1 counts that element's sites, in the structure's order.", "The formation energy is relative to ω-Ti (lower in r²SCAN than its usual form), fcc Rh and grey Sn.", "Our list of phases has no other structure of this formula, so none was compared.", "r²SCAN puts grey tin, the reference for Sn, about 0.1 eV per atom too far below white tin, the metal (against the real difference in Mehl et al., arXiv:2010.07168). So a metal's formation energy can be about 0.1 eV too high for each Sn atom, as our fit to measured intermetallics also finds, with a wide scatter. That changes its energy above the hull only where elemental Sn is a competing phase."], "caution": "Some of these results are doubtful; see the notes after them.", "structure": {"cell": {"a": 8.998, "b": 5.863, "c": 4.617}, "sites": [["Ti", "2a", 0, 0, 0], ["Ti", "2e", 0.25, 0, 0.446], ["Ti", "2f", 0.25, 0.5, 0.4398], ["Rh", "4h", 0, 0.2401, 0.5], ["Rh", "4k", 0.25, 0.2437, 0.9166], ["Sn", "2b", 0, 0.5, 0]], "relaxed_in": "r²SCAN", "before_relaxation": {"source": "a calculated one from the Alexandria database", "space_group": "Pmma", "cell": {"a": 9.051, "b": 5.901, "c": 4.648}, "sites": [["Ti", "2a", 0, 0, 0], ["Ti", "2e", 0.25, 0, 0.4447], ["Ti", "2f", 0.25, 0.5, 0.4387], ["Rh", "4h", 0, 0.2402, 0.5], ["Rh", "4k", 0.25, 0.2434, 0.9178], ["Sn", "2b", 0, 0.5, 0]]}}, "values": {"formation_energy_eV_per_atom": -0.761, "energy_above_hull_meV_per_atom": 45, "cohesive_energy_eV_per_atom": 5.65, "band_gap_eV": 0.0, "states_at_fermi_level_per_eV_per_atom": 0.67, "unenhanced_sommerfeld_coefficient_mJ_per_K2_per_mol_of_atoms": 1.59, "density_g_per_cm3": 9.19, "volume_Å3_per_atom": 15.22, "magnetic_order": "antiferromagnetic", "kind_of_order_is_decided_in_this_method": false, "net_moment_μB_per_formula_unit": 0.0, "formation_energy_with_spin_orbit_eV_per_atom": -0.759, "band_gap_with_spin_orbit_eV": 0.0, "states_at_fermi_level_with_spin_orbit_per_eV_per_atom": 0.67, "dimensions_of_bonding": 3, "is_polar": false, "nearest_neighbours_Å": {"Ti–Rh": 2.6, "Rh–Sn": 2.73}, "neighbours": {"Ti1": "8 Rh (4 at 2.69 and 4 at 2.70 Å), 2 Sn at 2.93 Å and 4 Ti (2 at 3.05 and 2 at 3.41 Å)", "Ti2": "8 Rh (2 at 2.60, 4 at 2.67 and 2 at 2.83 Å) and 6 Ti (2 at 2.93, 2 at 3.05 and 2 at 3.41 Å)", "Ti3": "8 Rh (2 at 2.67, 4 at 2.73 and 2 at 2.84 Å), 2 Ti at 2.93 Å and 2 Sn at 3.03 Å", "Rh1": "6 Ti (2 at 2.67, 2 at 2.70 and 2 at 2.73 Å), 2 Sn at 2.77 Å and 4 Rh (1 at 2.82, 2 at 2.96 and 1 at 3.05 Å) [cuboctahedron]", "Rh2": "6 Ti at 2.60 to 2.84 Å, 2 Sn at 2.73 Å and 4 Rh (1 at 2.86, 2 at 2.96 and 1 at 3.00 Å) [anticuboctahedron]", "Sn": "8 Rh (4 at 2.73 and 4 at 2.77 Å) and 4 Ti (2 at 2.93 and 2 at 3.03 Å)"}, "lowest_mixture_of_other_formulas": [{"formula": "Ti9Rh11", "space_group": "I4/m", "share_of_atoms": 0.536, "formation_energy_eV_per_atom": -0.842, "structure_is_from": "our own calculations"}, {"formula": "Rh2TiSn", "space_group": "I4/mmm", "share_of_atoms": 0.286, "formation_energy_eV_per_atom": -0.783, "structure_is_from": "OQMD"}, {"formula": "Ti7Rh7Sn6", "space_group": "Cm", "share_of_atoms": 0.179, "formation_energy_eV_per_atom": -0.736, "structure_is_from": "our own calculations"}], "energy_above_that_mixture_meV_per_atom": 45}, "notes_on_the_results": {"notes": ["The magnetic order is undecided, since the lowest states are too close to rank with confidence. Only some starts reach its moments, and DFT often gives such a metal moments that the real one lacks, so this one's may not be real."]}, "run_times": {"relaxation_and_ground_state": ["The learned potential PET-MAD, first guess at the structure, which DFT may not use (16 atoms): 16 s on 4 vCPUs (AMD EPYC).", "r²SCAN single point, 9 runs (16 atoms): from 28 s (144 k-points, light settings) to 2.0 min (120 k-points, spin-polarised, light settings) on 4 vCPUs (Intel Xeon), summing to 9.3 min.", "r²SCAN single point, 7 runs: from 18 s (16 atoms, 378 k-points) to 2.3 min (32 atoms, 180 k-points, spin-polarised) on 16 vCPUs (Intel Xeon), summing to 6.2 min.", "r²SCAN relaxation, 2 runs (180 k-points, 6 steps): 35 s (16 atoms) and 92 s (32 atoms, spin-polarised) on 16 vCPUs.", "r²SCAN single point with band energies (32 atoms, 180 k-points, bands at 111 k-points, spin-polarised): 2.9 min on 16 vCPUs (Intel Xeon).", "r²SCAN single point with density of states (32 atoms, 54 k-points, 432-point k-mesh for the density of states, spin-polarised): 76 s on 16 vCPUs (Intel Xeon).", "r²SCAN+SOC single point with density of states (32 atoms, 54 k-points, 432-point k-mesh for the density of states): 8.8 min on 16 vCPUs (Intel Xeon).", "Together these used 6.3 vCPU-hours."]}}